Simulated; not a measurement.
{"formula": "La2CuZrO6", "space_group": "P2_1/m", "property": "band gap", "method": {"name": "HSE06, without phonons or spin–orbit coupling", "program": "dft", "known_error": "In our tests on nine magnetic oxides of copper, HSE06's gap was always wider than the measured one, by 1.4 eV on average."}, "notes": ["Excitations within a partly filled d shell can absorb light far below this gap.", "Coordinates of k are in the reciprocal axes of the conventional cell.", "The remaining notes are on the crystal's structure and ground state.", "r²SCAN can choose the wrong magnetic order, or give one to a crystal that really has none."], "structure": {"cell": {"a": 7.83, "b": 7.839, "c": 8.657, "beta": 91.8}, "sites": [["La", "2e", 0.207, 0.25, 0.2391], ["La", "2e", 0.2285, 0.25, 0.8051], ["La", "2e", 0.7176, 0.25, 0.2276], ["La", "2e", 0.7149, 0.25, 0.7917], ["Cu", "2a", 0, 0, 0], ["Cu", "2b", 0.5, 0, 0], ["Zr", "2c", 0, 0, 0.5], ["Zr", "2d", 0.5, 0, 0.5], ["O", "2e", 0.0834, 0.25, 0.5393], ["O", "2e", 0.4709, 0.25, 0.4123], ["O", "2e", 0.5266, 0.25, 0.0123], ["O", "2e", 0.9696, 0.25, 0.9683], ["O", "4f", 0.0533, 0.5566, 0.7309], ["O", "4f", 0.2484, 0.5529, 0.4273], ["O", "4f", 0.2506, 0.0312, 0.042], ["O", "4f", 0.4378, 0.0545, 0.7265]], "relaxed_in": "r²SCAN", "starting_structure": "a calculated one from the Materials Project"}, "values": {"band_gap_eV": 3.19, "gap_type": "indirect", "valence_top_at": "zone-boundary point k = (0, 0, 0.5)", "conduction_bottom_at": "Γ", "least_direct_gap_eV": 3.24, "least_direct_gap_at": "zone-boundary point k = (0, 0, 0.5)", "sizes_of_the_largest_moments_within_atomic_spheres_μB": {"Cu": 0.7}}, "ground_state": {"method": "r²SCAN", "program": "dft", "energy_above_hull_meV_per_atom": 29, "band_gap_eV": 0.77, "magnetic_order": "antiferromagnetic"}, "run_times": {"this_property": ["HSE06 single point with band energies (40 atoms, 3×3×3 k-mesh, bands at 7 k-points, spin-polarised): 2.1 min on 32 vCPUs (AMD EPYC)."]}}